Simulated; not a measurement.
{"material": "amorphous SiO₂/largely crystalline HfO₂ with an oxide layer of 50% P and 50% Zr", "family": "dipole layers between amorphous silica and largely crystalline hafnia", "design": {"dopant": "Zr", "codopant": "P", "share": 50}, "added_cations_1e14_per_cm2": {"P": 3.63, "Zr": 3.63}, "method": "Learned potentials made this structure. NEP89 quenched the two films, and PET-MAD relaxed them, and then, with every mass set to 25 u, melted the middle of the stack at 5000 K, held it at 3200 K for 4.5 ps, cooled it to 1400 K in 9 ps and then to 100 K, and relaxed it. r²SCAN at 500 eV (PAW, Γ point, dipole correction) then relaxed it for up to 12 steps, towards 0.12 eV/Å. Atoms tagged 0 stayed where the potentials put them, and those tagged 2 moved as one body. The undoped stacks' and crystalline oxides' values were calculated beforehand in the DFT code, with the same PAW files. A threshold shift is the vacuum step of a blank, which is the same stack with a layer of HfO₂, less this stack's. In trials with P alone, no chain of bonds joined the silica to the hafnia in 3 of 16 cells. The shift of such a cell is that of two separate faces with the oxide between them, and not of a bonded gate stack.", "check_against_measurements": "This method missed its check: for six elements, differences between mean shifts were 0.32 V off, where 0.25 was allowed and predicting no change gives 0.44. That supports a large change's direction, and not its size. The other quantities are unchecked. No measured shift was compared for P. No measured shift was compared for Zr.", "limits": "There is no silicon channel, gate metal or fixed charge, and the layer was put at the interface by hand. The potentials have no explicit long-range electrostatics. PET-MAD's energies favour large dipoles more than r²SCAN's do, so it probably exaggerates differences between layers. The slab's free faces can set its gap. The melt's height is fixed by an assumed volume for each oxide, which the added thickness mostly repeats.", "note": "This is one small glass. Its step scatters from glass to glass by 0.6 to 1.2 V, depending on the layer, so only the mean of many is a prediction. A state's shares are as the DFT code divides it among the atoms, and another division would give other shares.", "zero_of_the_shifts": "The blank only adds HfO₂ to HfO₂, which should shift nothing, yet its vacuum step lies 0.26 ± 0.05 V from that of the stack with no layer, for an unknown cause. So the zero of these shifts is unsure by about that much, and those from the blank were mostly more negative than the measured ones.", "threshold_shift_of_all_cells_V": {"mean": -0.347, "standard_error": 0.082, "cells": 127, "mean_from_the_stack_with_no_layer": -0.082}, "r2SCAN": {"vacuum_step_hafnia_less_silica_eV": 0.487, "slab_gap_eV": 3.101, "highest_filled_state_shares": {"O": 0.95, "Si": 0.0, "Hf": 0.05, "P": 0.0, "Zr": 0.0}, "lowest_empty_state_shares": {"O": 0.31, "Si": 0.02, "Hf": 0.01, "P": 0.01, "Zr": 0.66}, "threshold_shift_V": -1.658, "largest_force_left_eV_per_angstrom": 0.049, "dopants": {"P": {"effective_coordination_number": 3.97, "oxygen_bond_angstrom": 1.537, "share_of_its_oxygens_on_Si": 0.19, "share_of_its_oxygens_on_Hf": 0.56}, "Zr": {"effective_coordination_number": 4.57, "oxygen_bond_angstrom": 2.035, "share_of_its_oxygens_on_Si": 0.33, "share_of_its_oxygens_on_Hf": 0.33}}, "Si_O_Si_bridges": 43, "oxygens_on_one_Si": 10, "O_O_bonds": 0}, "structure_from_the_learned_potentials": {"cell_angstrom": [10.5, 10.5, 30.0], "elements": "O O O O O Si Si O O O O O O O Si O O Si O O O Si Si Si Si O O Si O O O Si O Si O O O O O O O Si O O O Si O Si O O Si Si O O Si O Si O O Si Si O O O Si O Si O O Si O Si Hf Hf Hf Hf Hf O O O O Hf O O Hf O Hf Hf Hf O O O O Hf O Hf O O O O O O O O O O O O O O O Hf Hf O Hf O Hf O O O Hf O Hf O O O O Hf O Hf O Hf Hf Hf O O O O O O O O O Hf O O O O O O O P O O O O Zr Zr P P O P O O O O O O Zr Zr", "tags": "11101111001111100001111010001011000001101101100001000001001011000110000121212121212221212211122211122221221121121221221211112211111121221221221111111111111111111111111111", "positions_angstrom": [[4.722, 7.304, 14.375], [0.828, 5.687, 11.712], [2.394, 4.588, 10.114], [6.349, 4.383, 5.904], [6.96, 8.986, 9.382], [4.584, 7.064, 12.809], [1.522, 4.185, 11.418], [5.525, 5.981, 12.062], [3.03, 7.819, 6.256], [0.044, 4.913, 8.634], [0.224, 0.415, 9.966], [7.939, 2.624, 12.374], [7.404, 10.138, 11.679], [7.667, 4.896, 11.136], [3.409, 0.879, 11.135], [4.617, 9.996, 6.425], [5.6, 1.878, 5.91], [1.66, 4.864, 8.691], [2.139, 3.711, 7.658], [1.012, 7.842, 12.968], [7.59, 7.512, 11.542], [7.662, 3.3, 10.923], [2.466, 8.829, 9.557], [7.954, 4.515, 6.168], [6.766, 6.211, 11.037], [3.749, 8.804, 8.605], [10.024, 2.492, 7.59], [2.183, 3.877, 6.038], [6.257, 2.794, 10.29], [4.959, 3.397, 7.984], [3.64, 8.921, 19.16], [9.159, 2.117, 13.345], [3.728, 3.622, 5.608], [8.817, 10.15, 6.304], [9.662, 0.844, 5.573], [1.021, 2.878, 5.442], [1.15, 9.013, 8.603], [4.482, 0.904, 12.35], [6.364, 6.472, 9.476], [2.187, 6.271, 8.095], [10.111, 3.398, 13.72], [1.107, 3.847, 14.204], [5.723, 0.973, 8.383], [9.39, 8.737, 10.213], [2.949, 9.964, 10.563], [6.803, 7.678, 8.455], [1.872, 5.429, 5.629], [10.202, 9.527, 9.087], [5.679, 7.827, 7.286], [0.607, 2.97, 10.868], [5.149, 3.364, 6.356], [10.038, 2.383, 5.962], [9.385, 9.998, 7.806], [8.171, 4.303, 7.784], [5.798, 0.552, 6.801], [3.836, 1.907, 9.968], [9.48, 3.697, 8.532], [8.848, 3.365, 5.422], [10.02, 1.081, 12.433], [4.233, 8.568, 7.091], [7.849, 8.915, 10.753], [8.848, 3.008, 9.857], [7.244, 10.468, 6.421], [8.555, 5.945, 5.652], [9.135, 7.288, 6.371], [2.122, 3.744, 12.855], [5.213, 2.301, 9.16], [8.223, 7.359, 7.73], [0.26, 7.228, 6.549], [1.817, 6.752, 6.584], [8.934, 8.699, 5.57], [0.527, 1.361, 11.229], [0.927, 1.33, 24.142], [6.832, 4.794, 20.595], [3.522, 3.08, 23.057], [1.368, 9.073, 19.34], [8.77, 6.58, 23.034], [8.166, 3.065, 20.854], [2.405, 4.829, 22.761], [8.038, 10.19, 20.888], [7.65, 4.831, 22.749], [3.922, 2.999, 19.22], [4.892, 3.084, 24.53], [7.334, 10.074, 24.567], [6.186, 1.328, 24.153], [1.924, 10.238, 20.83], [3.522, 6.582, 23.054], [6.595, 6.091, 17.559], [8.768, 10.08, 23.033], [2.079, 3.078, 24.578], [10.324, 6.569, 16.713], [9.836, 2.151, 17.116], [5.682, 3.091, 20.249], [6.187, 4.83, 24.15], [10.137, 3.08, 24.509], [0.931, 4.828, 24.144], [2.306, 8.072, 15.818], [3.339, 4.707, 18.64], [10.006, 8.348, 19.698], [4.932, 1.336, 22.572], [4.932, 8.33, 22.57], [7.336, 6.58, 24.565], [2.077, 6.58, 24.57], [10.414, 4.617, 19.053], [7.651, 8.329, 22.746], [10.179, 1.333, 22.552], [6.634, 2.142, 16.042], [10.3, 1.762, 19.815], [10.18, 8.334, 22.554], [8.152, 7.147, 18.428], [5.707, 5.988, 19.438], [6.188, 8.328, 24.149], [10.173, 6.492, 18.6], [7.335, 3.081, 24.567], [0.931, 8.331, 24.141], [1.648, 7.154, 18.804], [3.52, 10.083, 23.053], [4.891, 10.083, 24.525], [3.475, 6.586, 21.0], [2.076, 10.081, 24.574], [4.187, 8.495, 15.906], [8.116, 6.459, 20.962], [6.912, 1.348, 20.472], [0.83, 10.126, 17.797], [10.138, 6.581, 24.508], [4.891, 6.582, 24.53], [2.951, 2.917, 20.98], [3.66, 6.576, 19.155], [5.098, 0.522, 19.619], [0.681, 7.235, 15.114], [2.421, 0.419, 15.734], [9.185, 3.105, 18.954], [8.768, 3.081, 23.034], [1.424, 1.606, 20.817], [2.404, 1.332, 22.759], [10.179, 4.828, 22.556], [8.205, 9.533, 16.556], [2.406, 8.334, 22.76], [4.93, 4.835, 22.571], [6.157, 8.81, 19.342], [10.135, 10.086, 24.507], [7.65, 1.33, 22.755], [4.814, 7.114, 17.277], [7.99, 8.272, 20.136], [4.859, 8.495, 12.087], [5.855, 4.488, 16.387], [5.011, 9.872, 17.337], [2.031, 1.221, 11.976], [7.343, 7.21, 15.936], [3.068, 6.487, 12.461], [8.709, 1.322, 14.652], [1.689, 6.974, 11.962], [1.729, 2.733, 15.202], [4.552, 2.501, 17.318], [4.594, 2.815, 14.87], [1.962, 7.613, 10.573], [3.308, 1.368, 14.308], [5.866, 9.9, 13.0], [5.405, 3.045, 16.185], [8.032, 8.469, 15.428], [7.098, 9.122, 14.385], [4.976, 9.669, 18.855], [7.626, 4.534, 18.695], [4.562, 10.214, 14.6], [7.686, 1.494, 18.626], [9.39, 8.216, 14.777], [2.292, 1.792, 18.773], [1.115, 5.378, 14.625], [1.311, 1.387, 17.091], [8.189, 1.057, 16.585]]}, "structure_after_r2SCAN": {"cell_angstrom": [10.5, 10.5, 30.0], "elements": "O O O O O Si Si O O O O O O O Si O O Si O O O Si Si Si Si O O Si O O O Si O Si O O O O O O O Si O O O Si O Si O O Si Si O O Si O Si O O Si Si O O O Si O Si O O Si O Si Hf Hf Hf Hf Hf O O O O Hf O O Hf O Hf Hf Hf O O O O Hf O Hf O O O O O O O O O O O O O O O Hf Hf O Hf O Hf O O O Hf O Hf O O O O Hf O Hf O Hf Hf Hf O O O O O O O O O Hf O O O O O O O P O O O O Zr Zr P P O P O O O O O O Zr Zr", "tags": "11101111001111100001111010001011000001101101100001000001001011000110000121212121212221212211122211122221221121121221221211112211111121221221221111111111111111111111111111", "positions_angstrom": [[4.546, 7.49, 14.321], [0.772, 5.701, 11.637], [2.395, 4.584, 10.108], [6.349, 4.383, 5.904], [6.97, 8.997, 9.352], [4.509, 7.144, 12.777], [1.467, 4.2, 11.382], [5.491, 6.05, 12.089], [3.03, 7.819, 6.256], [0.044, 4.913, 8.634], [0.192, 0.441, 9.914], [7.828, 2.604, 12.325], [7.374, 10.179, 11.611], [7.606, 4.909, 11.134], [3.339, 0.918, 11.078], [4.617, 9.996, 6.425], [5.6, 1.878, 5.91], [1.66, 4.864, 8.691], [2.139, 3.711, 7.658], [0.942, 7.857, 12.891], [7.579, 7.536, 11.524], [7.597, 3.319, 10.899], [2.461, 8.828, 9.554], [7.954, 4.515, 6.168], [6.727, 6.242, 11.054], [3.749, 8.804, 8.605], [10.024, 2.492, 7.59], [2.183, 3.877, 6.038], [6.19, 2.814, 10.275], [4.959, 3.397, 7.984], [3.383, 9.105, 18.869], [9.047, 2.105, 13.29], [3.728, 3.622, 5.608], [8.817, 10.15, 6.304], [9.662, 0.844, 5.573], [1.021, 2.878, 5.442], [1.15, 9.013, 8.603], [4.428, 0.995, 12.255], [6.338, 6.492, 9.482], [2.187, 6.271, 8.095], [9.974, 3.416, 13.627], [0.956, 3.86, 14.144], [5.723, 0.973, 8.383], [9.391, 8.741, 10.211], [2.896, 9.98, 10.552], [6.803, 7.678, 8.455], [1.872, 5.429, 5.629], [10.202, 9.527, 9.087], [5.679, 7.827, 7.286], [0.558, 2.998, 10.79], [5.149, 3.364, 6.356], [10.038, 2.383, 5.962], [9.385, 9.998, 7.806], [8.171, 4.303, 7.784], [5.798, 0.552, 6.801], [3.759, 1.904, 9.872], [9.48, 3.697, 8.532], [8.848, 3.365, 5.422], [9.948, 1.111, 12.363], [4.233, 8.568, 7.091], [7.845, 8.935, 10.738], [8.796, 3.024, 9.841], [7.244, 10.468, 6.421], [8.555, 5.945, 5.652], [9.135, 7.288, 6.371], [2.018, 3.757, 12.828], [5.173, 2.294, 9.148], [8.223, 7.359, 7.73], [0.26, 7.228, 6.549], [1.817, 6.752, 6.584], [8.934, 8.699, 5.57], [0.462, 1.395, 11.176], [0.626, 1.506, 23.96], [6.58, 4.955, 20.428], [3.22, 3.256, 22.875], [1.103, 9.206, 19.184], [8.468, 6.756, 22.852], [7.917, 3.222, 20.671], [2.104, 5.005, 22.58], [7.768, 10.365, 20.712], [7.349, 5.007, 22.567], [3.669, 3.181, 19.055], [4.591, 3.26, 24.348], [7.033, 10.25, 24.385], [5.885, 1.504, 23.971], [1.71, 10.399, 20.633], [3.221, 6.758, 22.872], [6.385, 6.251, 17.409], [8.466, 10.256, 22.851], [1.777, 3.254, 24.396], [10.094, 6.611, 16.613], [9.6, 2.268, 16.969], [5.419, 3.262, 20.112], [5.886, 5.006, 23.968], [9.835, 3.256, 24.327], [0.63, 5.004, 23.962], [2.076, 8.161, 15.717], [3.092, 4.873, 18.431], [9.747, 8.526, 19.542], [4.63, 1.512, 22.39], [4.631, 8.506, 22.388], [7.034, 6.756, 24.383], [1.776, 6.756, 24.389], [10.164, 4.75, 18.95], [7.35, 8.505, 22.564], [9.877, 1.509, 22.37], [6.56, 2.391, 15.838], [10.063, 1.884, 19.612], [9.878, 8.51, 22.372], [7.911, 7.318, 18.284], [5.456, 6.135, 19.271], [5.887, 8.504, 23.967], [9.916, 6.623, 18.507], [7.034, 3.257, 24.385], [0.629, 8.507, 23.96], [1.384, 7.298, 18.651], [3.219, 10.259, 22.871], [4.59, 10.259, 24.343], [3.189, 6.781, 20.8], [1.775, 10.257, 24.392], [3.941, 8.713, 15.828], [7.899, 6.608, 20.771], [6.631, 1.52, 20.344], [0.549, 10.215, 17.608], [9.836, 6.757, 24.326], [4.59, 6.758, 24.348], [2.661, 3.102, 20.789], [3.421, 6.741, 18.971], [4.843, 0.661, 19.491], [0.5, 7.255, 15.046], [2.444, 0.47, 15.753], [8.941, 3.246, 18.786], [8.467, 3.257, 22.852], [1.168, 1.754, 20.647], [2.102, 1.508, 22.577], [9.878, 5.004, 22.374], [8.033, 9.608, 16.434], [2.105, 8.51, 22.579], [4.628, 5.011, 22.389], [5.881, 8.935, 19.223], [9.834, 10.262, 24.325], [7.349, 1.506, 22.574], [4.625, 7.312, 17.113], [7.736, 8.441, 19.996], [4.798, 8.538, 11.981], [5.658, 4.692, 16.172], [4.911, 10.068, 17.186], [1.962, 1.26, 11.907], [7.244, 7.263, 15.767], [3.016, 6.487, 12.423], [8.585, 1.284, 14.564], [1.644, 6.976, 11.922], [1.543, 2.702, 15.11], [4.52, 2.682, 17.236], [4.422, 2.928, 14.778], [1.955, 7.603, 10.535], [3.21, 1.432, 14.261], [5.786, 9.978, 12.89], [5.291, 3.224, 16.049], [7.913, 8.546, 15.307], [6.989, 9.174, 14.241], [4.757, 9.832, 18.693], [7.386, 4.686, 18.512], [4.48, 10.318, 14.469], [7.419, 1.636, 18.477], [9.282, 8.322, 14.662], [2.082, 1.928, 18.581], [0.971, 5.384, 14.571], [1.092, 1.456, 16.958], [7.969, 1.147, 16.51]]}, "run_times": ["melt and quench of 2 cells with the learned potential PET-MAD, 64 runs (170 atoms): 2,089 to 5,265 s each on 4 vCPUs (AMD EPYC, Intel Xeon).", "r²SCAN relaxation, 128 runs (170 atoms): 126 to 1,198 s each on 16 vCPUs (AMD EPYC, Intel Xeon).", "HSE06 single point, 4 runs (170 atoms): 763 to 935 s each on 16 vCPUs (Intel Xeon)."]}